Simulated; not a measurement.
{"material": "amorphous Hf₅₁Si₃₈Al₁₁ oxide", "nominal_atomic_percent": {"Al": 3.74, "Hf": 17.32, "O": 66.04, "Si": 12.9}, "how_its_cells_were_made": "The learned potential PET-MAD-S 1.6 cooled 6 melts of about 101 atoms (starting temperature 4100 to 4500 K) at 91 to 99 K/ps, with its pressure corrected to DFT's, to 45% of their starting temperature, and then to 300 K in a few ps. VASP, in r²SCAN+rVV10 without spin, then relaxed each glass's atoms and volume at 0 K. Springs kept the hot anions from pairing. So fast a quench leaves more disorder than a real glass has, and the composition may really crystallise or unmix.", "cell": "Number 6 of 6. One cell's values scatter about the glass's.", "atoms_in_the_cell": {"Al": 2, "Hf": 18, "O": 65, "Si": 13}, "structure": {"method": "A learned potential's quench, last relaxed in r²SCAN+rVV10 by our DFT code.", "cubic_cell_side_angstrom": 10.885, "positions_angstrom": {"Al": [[8.09, 2.38, 0.3], [5.89, 9.61, 0.64]], "Hf": [[2.1, 2.13, 8.96], [2.36, 10.84, 5.83], [5.67, 8.9, 6.18], [10.86, 3.16, 2.36], [9.08, 7.49, 6.25], [2.86, 8.38, 0.38], [10.55, 7.86, 9.27], [4.69, 0.25, 8.34], [9.38, 2.07, 7.87], [8.56, 5.7, 3.32], [10.53, 0.65, 10.86], [1.03, 8.12, 3.49], [5.65, 4.37, 4.17], [5.78, 7.33, 2.7], [4.98, 2.58, 0.53], [2.78, 5.41, 2.13], [7.76, 10.13, 9.37], [9.16, 8.73, 1.44]], "O": [[3.72, 8.79, 9.38], [0.8, 4.97, 1.28], [2.68, 1.3, 4.4], [8.9, 2.09, 5.97], [7.57, 5.61, 9.08], [5.36, 4.17, 8.59], [9.08, 9.39, 5.62], [4.92, 8.2, 1.07], [10.69, 3.64, 8.06], [1.76, 6.0, 3.91], [7.41, 1.0, 3.99], [0.1, 1.42, 9.08], [6.81, 3.49, 10.6], [8.39, 8.14, 8.81], [5.34, 1.85, 7.43], [6.04, 10.38, 2.21], [9.86, 6.26, 7.7], [1.2, 8.41, 10.25], [6.41, 9.98, 7.82], [3.45, 6.1, 8.63], [4.15, 4.14, 1.12], [2.39, 7.48, 2.16], [10.21, 6.85, 2.45], [9.65, 2.17, 3.46], [4.03, 1.8, 9.86], [0.96, 5.13, 6.33], [0.83, 1.22, 1.86], [4.39, 5.85, 3.33], [3.07, 3.17, 7.5], [9.07, 10.86, 7.79], [10.68, 8.79, 7.47], [7.04, 7.38, 6.94], [5.74, 8.31, 4.33], [5.83, 10.76, 10.17], [2.09, 3.46, 2.96], [7.59, 3.65, 4.18], [4.32, 10.37, 6.3], [9.26, 4.65, 1.6], [6.68, 5.47, 2.71], [10.73, 7.1, 5.02], [1.79, 0.69, 10.59], [2.73, 10.0, 1.54], [10.87, 9.29, 2.28], [4.7, 2.83, 3.49], [4.33, 7.76, 6.96], [1.94, 9.25, 4.79], [2.2, 3.9, 9.93], [5.1, 4.17, 6.02], [7.87, 3.19, 8.29], [8.22, 6.17, 5.14], [2.81, 6.24, 0.15], [3.46, 1.56, 1.78], [6.9, 1.83, 1.5], [9.81, 9.66, 10.37], [10.43, 4.61, 4.01], [7.83, 7.65, 2.55], [7.45, 8.99, 0.17], [8.65, 10.73, 1.84], [0.35, 0.24, 6.27], [0.95, 5.93, 8.99], [8.47, 1.12, 9.98], [5.74, 7.35, 9.21], [9.81, 2.44, 0.69], [2.68, 0.49, 7.87], [9.81, 6.84, 0.03]], "Si": [[7.17, 7.08, 8.54], [10.06, 10.13, 6.71], [10.32, 5.82, 1.18], [4.25, 7.5, 8.54], [4.66, 3.33, 7.34], [7.28, 0.48, 2.45], [2.21, 0.59, 1.27], [2.41, 5.45, 9.68], [3.2, 2.3, 3.29], [0.54, 5.59, 4.84], [8.39, 2.23, 4.47], [0.16, 5.15, 7.73], [6.88, 4.15, 9.08]]}}, "density": {"method": "The volume that VASP's r²SCAN+rVV10 gave after the learned potential's quench.", "known_error": "It was 4% from the measured density (root mean square) in 45 oxide glasses and dense films.", "g_per_cm3": 6.02}, "thermal_conductivity": {"method": "Calculated by the harmonic theory of Allen and Feldman, in r²SCAN+rVV10 without spin, by our plane-wave PAW DFT code. That relaxed the cell's atoms again at its volume, to 0.003 eV/Å, and found its force constants by perturbation theory, at 500 eV and Γ. They were interpolated to 4×4×4 wavevectors, with the long-ranged forces of the Born charges. A mode's diffusivity sums its couplings to the others by the heat flux, and we gave that sum's delta function a Gaussian's standard deviation of 1.3 meV, which is four spacings of the lower half of the modes. The modes have Bose–Einstein statistics, and the structure is frozen at every temperature. Anharmonicity, the long free paths of sound waves, any electrons' heat and a film's interfaces are left out.", "known_error": "It usually reads low, and it failed its check on films. For about 55 bulk oxide glasses at room temperature, it gave a median 0.8 of the measured value, and 0.65 to 1.1 for eight in ten. About a quarter of those were measured as diffusivities, which we multiplied by our own heat capacities. For 19 oxide and nitride films the median was 0.8 too, but that range was 0.5 to 1.6, and it predicted the changes between one laboratory's films no better than assuming none. In–Zn and In–Ga–Zn oxides read 0.45 to 0.75, and no oxide of Hf or Zr could be checked. Other temperatures are nearly unchecked, and the cold values can be much lower still, as Si₃N₄'s was at 100 K.", "at_300_k_w_per_m_k": 0.642, "along_x_y_and_z_at_300_k_w_per_m_k": [0.669, 0.629, 0.626], "by_temperature_w_per_m_k": {"100 K": 0.335, "150 K": 0.451, "200 K": 0.534, "250 K": 0.595, "300 K": 0.642, "400 K": 0.705, "500 K": 0.743, "600 K": 0.768}}, "dielectric_response": {"method": "Perturbation theory in r²SCAN+rVV10 by our DFT code, on a shifted 2×2×2 mesh, with the ions' part from the harmonic modes at Γ. One soft mode can dominate that part in a cell.", "known_error": "These weren't themselves checked against measurements. In 356 oxide cells both constants were a median 2% above those of a method in VASP, whose static constant erred by about 25% against measured oxides. That one was 1.6 to 1.8 times too high for five of nine films with much La or Zr, and only 0.4 to 0.6 of the four highest measured constants, those of Nb₂O₅, SrTa₂O₆, LaLuO₃ and a bismuth borate.", "electronic_dielectric_constant": 3.28, "static_dielectric_constant": 10.1, "mean_born_charges_e": {"Al": 2.72, "Hf": 4.7, "O": -2.07, "Si": 3.43}}, "run_times": ["r²SCAN+rVV10 relaxation, perturbation theory with a field and Allen–Feldman sums in our DFT code (98 atoms): 601 s on 16 vCPUs (AMD EPYC)."]}